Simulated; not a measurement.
{"formula": "CuBr", "space_group": "F-43m", "property": "the elastic constants, and the bulk, shear and Young's moduli", "method": {"name": "small strains, starting from the crystal as relaxed in optB86b-vdW", "program": "VASP 6.6.1", "run_in": "optB86b-vdW", "as_run": ["VASP strained the relaxed crystal, in optB86b-vdW."], "in_general": "The cell is strained slightly along each independent direction, its atoms are relaxed, and the elastic constants are read from the stresses, in the ground state's own method and magnetic order. The moduli are Hill's means for a dense polycrystal at 0 K. They say how a perfect crystal gives at first, and nothing of when it yields or breaks. Our DFT code, VASP or ABINIT gives the forces and stresses, and our own scripts fit the constants to them. Outside our DFT code they also relax the atoms, and they correct VASP's stress for its cutoff."}, "notes": ["VASP strained the relaxed crystal, in optB86b-vdW."], "values": {"bulk_modulus_in_GPa": 49, "shear_modulus_in_GPa": 10, "Young's_modulus_in_GPa": 28}, "structure": {"cell": {"a": 5.664}, "sites": [["Cu", "4a", 0, 0, 0], ["Br", "4c", 0.25, 0.25, 0.25]], "relaxed_in": "optB86b-vdW", "starting_structure": "a measured one from the Crystallography Open Database"}, "notes_on_the_results": {"notes": ["Elastic constants in GPa (atoms relaxed under strains of about 1%): C₁₁ = 56.1, C₁₂ = 45.4, C₄₄ = 15.5.", "A polycrystal, by Hill's mean: bulk modulus 49.0 GPa, shear modulus 10.1 GPa, Young's modulus 28.4 GPa, Poisson's ratio 0.40."]}, "run_times": {"this_calculation": ["The learned potential PET-OMat, finite-difference Hessian to precondition DFT's relaxation, 2 runs (2 atoms): 8 to 9 s each on 4 vCPUs (AMD EPYC).", "VASP, optB86b-vdW relaxation in a fixed cell for the elastic constants, 2 runs (2 atoms, 20×20×20 k-mesh, 2 steps): 2.5 to 3.0 min each on 16 vCPUs (AMD EPYC).", "Together these used 89 vCPU-minutes."]}}